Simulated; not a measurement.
{"material": "monolayer Bi₂Te₃ on Ga(010)", "family": "contacts to monolayer semiconductors", "design": {"channel": "Bi2Te3", "contact": "Ga", "face": null}, "system": "monolayer Bi₂Te₃ on Ga(010)", "channel": "Bi₂Te₃", "contact": "Ga", "contact_structure": "α-gallium", "contact_face": "(010)", "method": "One unstrained sheet on a slab of the contact, relaxed in r²SCAN+rVV10 by our DFT code, with 0.1 eV of Gaussian smearing, from a structure that the learned potential PET-MAD had chosen and relaxed. The Fermi level and the electrostatic potential are from r²SCAN+rVV10 single points in our DFT code. The work of separation is from r²SCAN+rVV10 single points on the whole and its two parts, in our DFT code. The free sheet's HSE06 band edges, from our DFT code, with spin–orbit shifts from HSE06 runs with and without the coupling in our DFT code, are placed by the electrostatic potential at the sheet's innermost atoms. The values are the cells' weighted mean. The contact's top face has distorted and its underside hasn't, so the change in the vacuum level is counted from that top face, with the sheet removed and the contact's atoms left in place. That face's work function is from a single point on each bare slab, in r²SCAN+rVV10 in our DFT code, and wasn't checked against experiment. The check against measurements used spin–orbit shifts from r²SCAN+rVV10 in VASP, and wasn't repeated with the shifts that are used here.", "check_against_measurements": {"summary": "Against published spectra of 18 monolayers on clean conductors (such as those of Bruix et al.), hole barriers were 0.20 eV off (root mean square, and 0.64 at worst), and the change from one channel to another 0.13 eV off, while three monolayer transistors' electron barriers (Xing et al. and Liu et al.) were 0.16 to 0.63 eV under the calculated ones. The change from one contact to another is much less sure: in those spectra it was 0.23 eV off, no better than predicting no change (0.20), and in devices, mostly of thicker flakes that were calculated as one sheet, it was 0.34 eV off against 0.42, a gain that rests on one laboratory's series, with only 5 of 14 large calculated changes measured at half their size or more. One more measured contact gave no result, as its relaxation didn't settle. A later comparison, with one spectrum each of MoSSe, WSSe, PtTe₂, phosphorene, arsenene and PbI₂ (such as that of Sakano et al.), was worse: their hole barriers were 0.38 eV off (0.73 for phosphorene), and a change of channel 0.41 eV, against 0.73 for predicting none. Beyond those, only the dichalcogenides of Mo and W, PtSe₂, InSe and GaSe were compared. The other properties, the metallic compounds and most of the other contacts weren't.", "properties": {"electron barrier": {"bar": "missed, with an error of 0.23 eV in a change of contact in spectra, against 0.20 for predicting no change, though it met the bar in devices and, over all the spectra, for a change of channel", "least_change_taken_as_resolved": "0.45 eV"}, "hole barrier": {"bar": "missed, with an error of 0.23 eV in a change of contact in spectra, against 0.20 for predicting no change, though it met the bar in devices and, over all the spectra, for a change of channel", "least_change_taken_as_resolved": "0.45 eV"}}, "failed": {"a barrier's change between two contacts, against spectra": "an error in a change of 0.23 eV, against a bar of 0.40 and 0.20 for predicting no change, though it beat that against devices"}}, "limits": "This is an ideal, clean and static contact to an undoped sheet, unlike a metal that is evaporated straight onto one. The free sheet's edges are moved rigidly, which leaves out the contact's screening of the gap and the mixing of their states. Barriers read from transistors can be far lower. Only pure Fe, Co and Ni have spin, and no charge density wave is looked for, though a contact's free top layer can relax into one. The sheet can shift one thin slab's work function by up to about 0.3 eV.", "caution": "Some of these results are doubtful; see the notes after them.", "definitions": "The electron barrier is the sheet's conduction edge less the Fermi level, and the hole barrier the Fermi level less its valence edge. The spacing is between the two facing planes of atoms. The work of separation parts the two without letting either relax.", "free_sheet": {"structure": "quintuple layer", "lattice_A": [4.372, 4.372], "ionisation_energy_eV": 5.577, "electron_affinity_eV": 5.139}, "values": {"electron_barrier_eV": -0.873, "hole_barrier_eV": 1.311, "work_function_of_slab_underside_eV": 4.848, "work_function_of_bare_top_face_eV": 4.727, "vacuum_level_change_on_adding_sheet_eV": -0.367, "rigid_work_of_separation_J_per_m2": 0.675, "spacing_between_outer_planes_A": 2.495}, "cells": [{"contact_thickness": "6 planes", "contact_strains": [0.0089, -0.0163], "area_A2": 99.32, "weight": 0.5, "values": {"electron_barrier_eV": -0.876, "hole_barrier_eV": 1.313, "work_function_of_slab_underside_eV": 4.809, "work_function_of_bare_top_face_eV": 4.698, "vacuum_level_change_on_adding_sheet_eV": -0.345, "rigid_work_of_separation_J_per_m2": 0.666, "spacing_between_outer_planes_A": 2.505}, "largest_force_eV_per_A": 0.024, "structure_from_learned_potential": {"cell_A": [[4.372, 0.0, 0.0], [-0.0, 22.718, 0.0], [0.0, 0.0, 33.551]], "symbols": ["Bi", "Bi", "Te", "Te", "Te", "Bi", "Bi", "Te", "Te", "Te", "Bi", "Bi", "Te", "Te", "Te", "Bi", "Bi", "Te", "Te", "Te", "Bi", "Bi", "Te", "Te", "Te", "Bi", "Bi", "Te", "Te", "Te", "Ga", "Ga", "Ga", "Ga", "Ga", "Ga", "Ga", "Ga", "Ga", "Ga", "Ga", "Ga", "Ga", "Ga", "Ga", "Ga", "Ga", "Ga", "Ga", "Ga", "Ga", "Ga", "Ga", "Ga", "Ga", "Ga", "Ga", "Ga", "Ga", "Ga", "Ga", "Ga", "Ga", "Ga", "Ga", "Ga", "Ga", "Ga", "Ga", "Ga", "Ga", "Ga", "Ga", "Ga", "Ga", "Ga", "Ga", "Ga", "Ga", "Ga", "Ga", "Ga", "Ga", "Ga", "Ga", "Ga", "Ga", "Ga", "Ga", "Ga"], "positions_A": [[3.303, 16.674, 24.796], [3.242, 19.15, 20.644], [5.465, 17.901, 22.656], [3.168, 16.6, 18.833], [3.346, 19.273, 26.429], [5.513, 20.479, 24.677], [5.575, 23.002, 20.513], [7.757, 21.73, 22.525], [5.485, 20.419, 18.785], [5.455, 23.01, 26.387], [3.29, 24.261, 24.666], [3.254, 26.794, 20.577], [5.417, 25.541, 22.556], [3.393, 24.292, 18.652], [3.308, 26.743, 26.426], [5.504, 28.03, 24.725], [5.468, 30.623, 20.693], [7.688, 29.332, 22.638], [5.381, 28.155, 18.794], [5.516, 30.506, 26.506], [3.313, 31.806, 24.801], [3.37, 34.337, 20.708], [5.541, 33.114, 22.755], [3.353, 31.871, 18.808], [3.248, 34.326, 26.551], [5.453, 35.608, 24.848], [5.452, 38.065, 20.709], [7.589, 36.866, 22.744], [5.546, 35.565, 18.825], [5.472, 38.173, 26.542], [0.093, 18.285, 16.536], [-0.098, 13.693, 16.333], [0.134, 9.006, 16.185], [0.03, 4.502, 16.279], [-0.093, -0.027, 16.292], [2.114, 16.749, 16.201], [2.251, 12.117, 16.257], [2.151, 7.457, 16.551], [2.26, 3.034, 16.338], [2.17, 21.227, 16.287], [0.204, 20.39, 14.773], [-0.146, 15.971, 14.865], [0.144, 11.39, 14.857], [-0.254, 6.792, 14.832], [-0.002, 2.245, 14.805], [2.445, 18.957, 14.84], [2.009, 14.389, 14.846], [2.355, 9.784, 14.863], [1.984, 5.356, 14.786], [2.132, 0.792, 14.826], [2.186, 18.174, 12.442], [2.186, 13.631, 12.442], [2.186, 9.087, 12.442], [2.186, 4.544, 12.442], [2.186, 0.0, 12.442], [0.0, 16.676, 12.442], [0.0, 12.132, 12.442], [0.0, 7.589, 12.442], [0.0, 3.045, 12.442], [0.0, 21.219, 12.442], [2.186, 20.446, 10.964], [2.186, 15.902, 10.964], [2.186, 11.359, 10.964], [2.186, 6.815, 10.964], [2.186, 2.272, 10.964], [0.0, 18.948, 10.964], [0.0, 14.404, 10.964], [0.0, 9.86, 10.964], [0.0, 5.317, 10.964], [0.0, 0.773, 10.964], [0.0, 18.174, 8.544], [0.0, 13.631, 8.544], [0.0, 9.087, 8.544], [0.0, 4.544, 8.544], [0.0, 0.0, 8.544], [2.186, 16.676, 8.544], [2.186, 12.132, 8.544], [2.186, 7.589, 8.544], [2.186, 3.045, 8.544], [2.186, 21.219, 8.544], [0.0, 20.446, 7.0], [0.0, 15.902, 7.0], [0.0, 11.359, 7.0], [0.0, 6.815, 7.0], [0.0, 2.272, 7.0], [2.186, 18.948, 7.0], [2.186, 14.404, 7.0], [2.186, 9.86, 7.0], [2.186, 5.317, 7.0], [2.186, 0.773, 7.0]]}, "structure_after_dft": {"cell_A": [[4.372, 0.0, 0.0], [-0.0, 22.718, 0.0], [0.0, 0.0, 33.551]], "symbols": ["Bi", "Bi", "Te", "Te", "Te", "Bi", "Bi", "Te", "Te", "Te", "Bi", "Bi", "Te", "Te", "Te", "Bi", "Bi", "Te", "Te", "Te", "Bi", "Bi", "Te", "Te", "Te", "Bi", "Bi", "Te", "Te", "Te", "Ga", "Ga", "Ga", "Ga", "Ga", "Ga", "Ga", "Ga", "Ga", "Ga", "Ga", "Ga", "Ga", "Ga", "Ga", "Ga", "Ga", "Ga", "Ga", "Ga", "Ga", "Ga", "Ga", "Ga", "Ga", "Ga", "Ga", "Ga", "Ga", "Ga", "Ga", "Ga", "Ga", "Ga", "Ga", "Ga", "Ga", "Ga", "Ga", "Ga", "Ga", "Ga", "Ga", "Ga", "Ga", "Ga", "Ga", "Ga", "Ga", "Ga", "Ga", "Ga", "Ga", "Ga", "Ga", "Ga", "Ga", "Ga", "Ga", "Ga"], "positions_A": [[3.276, 16.674, 24.788], [3.227, 19.175, 20.654], [5.437, 17.898, 22.662], [3.24, 16.655, 18.856], [3.337, 19.229, 26.432], [5.49, 20.475, 24.689], [5.548, 22.98, 20.54], [7.738, 21.721, 22.605], [5.474, 20.431, 18.794], [5.474, 23.012, 26.377], [3.304, 24.268, 24.654], [3.291, 26.792, 20.551], [5.443, 25.55, 22.58], [3.362, 24.266, 18.726], [3.268, 26.752, 26.43], [5.459, 28.024, 24.724], [5.424, 30.585, 20.684], [7.65, 29.34, 22.681], [5.421, 28.118, 18.768], [5.499, 30.525, 26.486], [3.3, 31.805, 24.784], [3.345, 34.345, 20.684], [5.514, 33.106, 22.719], [3.308, 31.844, 18.854], [3.288, 34.352, 26.54], [5.488, 35.6, 24.835], [5.487, 38.086, 20.683], [7.634, 36.855, 22.709], [5.508, 35.586, 18.832], [5.44, 38.154, 26.52], [0.079, 18.302, 16.575], [-0.057, 13.673, 16.294], [0.072, 8.965, 16.154], [0.02, 4.463, 16.182], [-0.074, -0.005, 16.312], [2.149, 16.805, 16.144], [2.229, 12.169, 16.15], [2.157, 7.436, 16.558], [2.219, 3.028, 16.393], [2.159, 21.291, 16.238], [0.113, 20.411, 14.81], [-0.086, 15.976, 14.878], [0.088, 11.316, 14.847], [-0.134, 6.75, 14.821], [0.0, 2.213, 14.804], [2.358, 19.02, 14.828], [2.064, 14.475, 14.822], [2.278, 9.781, 14.882], [2.109, 5.334, 14.819], [2.157, 0.846, 14.818], [2.186, 18.174, 12.448], [2.186, 13.631, 12.448], [2.186, 9.087, 12.448], [2.186, 4.544, 12.448], [2.186, 0.0, 12.448], [0.0, 16.676, 12.448], [0.0, 12.132, 12.448], [0.0, 7.589, 12.448], [0.0, 3.045, 12.448], [0.0, 21.219, 12.448], [2.186, 20.446, 10.989], [2.186, 15.902, 10.989], [2.186, 11.359, 10.989], [2.186, 6.815, 10.989], [2.186, 2.272, 10.989], [0.0, 18.948, 10.989], [0.0, 14.404, 10.989], [0.0, 9.86, 10.989], [0.0, 5.317, 10.989], [0.0, 0.773, 10.989], [0.0, 18.174, 8.574], [0.0, 13.631, 8.574], [0.0, 9.087, 8.574], [0.0, 4.544, 8.574], [0.0, 0.0, 8.574], [2.186, 16.676, 8.574], [2.186, 12.132, 8.574], [2.186, 7.589, 8.574], [2.186, 3.045, 8.574], [2.186, 21.219, 8.574], [0.0, 20.446, 6.971], [0.0, 15.902, 6.971], [0.0, 11.359, 6.971], [0.0, 6.815, 6.971], [0.0, 2.272, 6.971], [2.186, 18.948, 6.971], [2.186, 14.404, 6.971], [2.186, 9.86, 6.971], [2.186, 5.317, 6.971], [2.186, 0.773, 6.971]]}}, {"contact_thickness": "8 planes", "contact_strains": [0.0089, -0.0163], "area_A2": 99.32, "weight": 0.5, "values": {"electron_barrier_eV": -0.87, "hole_barrier_eV": 1.308, "work_function_of_slab_underside_eV": 4.888, "work_function_of_bare_top_face_eV": 4.755, "vacuum_level_change_on_adding_sheet_eV": -0.389, "rigid_work_of_separation_J_per_m2": 0.683, "spacing_between_outer_planes_A": 2.485}, "largest_force_eV_per_A": 0.027, "structure_from_learned_potential": {"cell_A": [[4.372, 0.0, 0.0], [-0.0, 22.718, 0.0], [0.0, 0.0, 37.359]], "symbols": ["Bi", "Bi", "Te", "Te", "Te", "Bi", "Bi", "Te", "Te", "Te", "Bi", "Bi", "Te", "Te", "Te", "Bi", "Bi", "Te", "Te", "Te", "Bi", "Bi", "Te", "Te", "Te", "Bi", "Bi", "Te", "Te", "Te", "Ga", "Ga", "Ga", "Ga", "Ga", "Ga", "Ga", "Ga", "Ga", "Ga", "Ga", "Ga", "Ga", "Ga", "Ga", "Ga", "Ga", "Ga", "Ga", "Ga", "Ga", "Ga", "Ga", "Ga", "Ga", "Ga", "Ga", "Ga", "Ga", "Ga", "Ga", "Ga", "Ga", "Ga", "Ga", "Ga", "Ga", "Ga", "Ga", "Ga", "Ga", "Ga", "Ga", "Ga", "Ga", "Ga", "Ga", "Ga", "Ga", "Ga", "Ga", "Ga", "Ga", "Ga", "Ga", "Ga", "Ga", "Ga", "Ga", "Ga", "Ga", "Ga", "Ga", "Ga", "Ga", "Ga", "Ga", "Ga", "Ga", "Ga", "Ga", "Ga", "Ga", "Ga", "Ga", "Ga", "Ga", "Ga", "Ga", "Ga"], "positions_A": [[3.309, 16.69, 28.606], [3.251, 19.164, 24.453], [5.476, 17.917, 26.464], [3.173, 16.613, 22.645], [3.354, 19.288, 30.239], [5.521, 20.495, 28.487], [5.584, 23.017, 24.325], [7.765, 21.744, 26.336], [5.499, 20.435, 22.595], [5.46, 23.026, 30.196], [3.295, 24.276, 28.473], [3.259, 26.809, 24.385], [5.42, 25.556, 26.366], [3.4, 24.306, 22.462], [3.315, 26.759, 30.233], [5.509, 28.046, 28.533], [5.476, 30.636, 24.501], [7.697, 29.347, 26.443], [5.384, 28.169, 22.601], [5.52, 30.523, 30.313], [3.317, 31.822, 28.609], [3.38, 34.354, 24.516], [5.547, 33.13, 26.561], [3.363, 31.888, 22.618], [3.252, 34.34, 30.359], [5.459, 35.623, 28.655], [5.459, 38.08, 24.52], [7.593, 36.881, 26.556], [5.552, 35.582, 22.631], [5.481, 38.188, 30.35], [0.094, 18.279, 20.337], [-0.091, 13.687, 20.133], [0.129, 9.002, 19.995], [0.044, 4.499, 20.087], [-0.092, -0.023, 20.109], [2.124, 16.745, 20.013], [2.255, 12.117, 20.068], [2.159, 7.46, 20.354], [2.267, 3.035, 20.144], [2.168, 21.231, 20.09], [0.185, 20.394, 18.593], [-0.136, 15.97, 18.677], [0.147, 11.387, 18.667], [-0.229, 6.789, 18.643], [-0.003, 2.242, 18.615], [2.427, 18.955, 18.652], [2.017, 14.387, 18.657], [2.352, 9.785, 18.676], [2.01, 5.354, 18.602], [2.131, 0.792, 18.638], [2.186, 18.174, 16.259], [2.186, 13.631, 16.259], [2.186, 9.087, 16.259], [2.186, 4.544, 16.259], [2.186, 0.0, 16.259], [0.0, 16.676, 16.259], [0.0, 12.132, 16.259], [0.0, 7.589, 16.259], [0.0, 3.045, 16.259], [0.0, 21.219, 16.259], [2.186, 20.446, 14.808], [2.186, 15.902, 14.808], [2.186, 11.359, 14.808], [2.186, 6.815, 14.808], [2.186, 2.272, 14.808], [0.0, 18.948, 14.808], [0.0, 14.404, 14.808], [0.0, 9.86, 14.808], [0.0, 5.317, 14.808], [0.0, 0.773, 14.808], [0.0, 18.174, 12.433], [0.0, 13.631, 12.433], [0.0, 9.087, 12.433], [0.0, 4.544, 12.433], [0.0, 0.0, 12.433], [2.186, 16.676, 12.433], [2.186, 12.132, 12.433], [2.186, 7.589, 12.433], [2.186, 3.045, 12.433], [2.186, 21.219, 12.433], [0.0, 20.446, 10.964], [0.0, 15.902, 10.964], [0.0, 11.359, 10.964], [0.0, 6.815, 10.964], [0.0, 2.272, 10.964], [2.186, 18.948, 10.964], [2.186, 14.404, 10.964], [2.186, 9.86, 10.964], [2.186, 5.317, 10.964], [2.186, 0.773, 10.964], [2.186, 18.174, 8.548], [2.186, 13.631, 8.548], [2.186, 9.087, 8.548], [2.186, 4.544, 8.548], [2.186, 0.0, 8.548], [0.0, 16.676, 8.548], [0.0, 12.132, 8.548], [0.0, 7.589, 8.548], [0.0, 3.045, 8.548], [0.0, 21.219, 8.548], [2.186, 20.446, 7.0], [2.186, 15.902, 7.0], [2.186, 11.359, 7.0], [2.186, 6.815, 7.0], [2.186, 2.272, 7.0], [0.0, 18.948, 7.0], [0.0, 14.404, 7.0], [0.0, 9.86, 7.0], [0.0, 5.317, 7.0], [0.0, 0.773, 7.0]]}, "structure_after_dft": {"cell_A": [[4.372, 0.0, 0.0], [-0.0, 22.718, 0.0], [0.0, 0.0, 37.359]], "symbols": ["Bi", "Bi", "Te", "Te", "Te", "Bi", "Bi", "Te", "Te", "Te", "Bi", "Bi", "Te", "Te", "Te", "Bi", "Bi", "Te", "Te", "Te", "Bi", "Bi", "Te", "Te", "Te", "Bi", "Bi", "Te", "Te", "Te", "Ga", "Ga", "Ga", "Ga", "Ga", "Ga", "Ga", "Ga", "Ga", "Ga", "Ga", "Ga", "Ga", "Ga", "Ga", "Ga", "Ga", "Ga", "Ga", "Ga", "Ga", "Ga", "Ga", "Ga", "Ga", "Ga", "Ga", "Ga", "Ga", "Ga", "Ga", "Ga", "Ga", "Ga", "Ga", "Ga", "Ga", "Ga", "Ga", "Ga", "Ga", "Ga", "Ga", "Ga", "Ga", "Ga", "Ga", "Ga", "Ga", "Ga", "Ga", "Ga", "Ga", "Ga", "Ga", "Ga", "Ga", "Ga", "Ga", "Ga", "Ga", "Ga", "Ga", "Ga", "Ga", "Ga", "Ga", "Ga", "Ga", "Ga", "Ga", "Ga", "Ga", "Ga", "Ga", "Ga", "Ga", "Ga", "Ga", "Ga"], "positions_A": [[3.284, 16.678, 28.578], [3.229, 19.175, 24.433], [5.45, 17.898, 26.438], [3.24, 16.647, 22.641], [3.357, 19.244, 30.209], [5.499, 20.484, 28.462], [5.569, 22.989, 24.314], [7.765, 21.723, 26.374], [5.492, 20.439, 22.57], [5.469, 23.024, 30.141], [3.307, 24.279, 28.419], [3.283, 26.807, 24.324], [5.43, 25.565, 26.345], [3.385, 24.28, 22.507], [3.266, 26.757, 30.2], [5.456, 28.036, 28.501], [5.417, 30.601, 24.467], [7.649, 29.36, 26.458], [5.403, 28.139, 22.543], [5.512, 30.528, 30.265], [3.309, 31.817, 28.566], [3.36, 34.354, 24.466], [5.532, 33.121, 26.513], [3.312, 31.867, 22.633], [3.296, 34.358, 30.336], [5.503, 35.603, 28.631], [5.506, 38.079, 24.475], [7.636, 36.861, 26.505], [5.521, 35.586, 22.611], [5.451, 38.168, 30.312], [0.083, 18.309, 20.375], [-0.065, 13.69, 20.116], [0.062, 8.965, 19.943], [0.022, 4.455, 19.963], [-0.068, 0.002, 20.132], [2.16, 16.814, 19.94], [2.228, 12.186, 19.937], [2.156, 7.433, 20.366], [2.21, 3.027, 20.21], [2.16, 21.302, 20.013], [0.089, 20.413, 18.625], [-0.082, 15.983, 18.692], [0.083, 11.331, 18.667], [-0.113, 6.746, 18.631], [-0.01, 2.203, 18.612], [2.33, 19.028, 18.636], [2.058, 14.482, 18.634], [2.268, 9.784, 18.696], [2.129, 5.338, 18.631], [2.153, 0.858, 18.63], [2.186, 18.174, 16.273], [2.186, 13.631, 16.273], [2.186, 9.087, 16.273], [2.186, 4.544, 16.273], [2.186, 0.0, 16.273], [0.0, 16.676, 16.273], [0.0, 12.132, 16.273], [0.0, 7.589, 16.273], [0.0, 3.045, 16.273], [0.0, 21.219, 16.273], [2.186, 20.446, 14.839], [2.186, 15.902, 14.839], [2.186, 11.359, 14.839], [2.186, 6.815, 14.839], [2.186, 2.272, 14.839], [0.0, 18.948, 14.839], [0.0, 14.404, 14.839], [0.0, 9.86, 14.839], [0.0, 5.317, 14.839], [0.0, 0.773, 14.839], [0.0, 18.174, 12.455], [0.0, 13.631, 12.455], [0.0, 9.087, 12.455], [0.0, 4.544, 12.455], [0.0, 0.0, 12.455], [2.186, 16.676, 12.455], [2.186, 12.132, 12.455], [2.186, 7.589, 12.455], [2.186, 3.045, 12.455], [2.186, 21.219, 12.455], [0.0, 20.446, 10.999], [0.0, 15.902, 10.999], [0.0, 11.359, 10.999], [0.0, 6.815, 10.999], [0.0, 2.272, 10.999], [2.186, 18.948, 10.999], [2.186, 14.404, 10.999], [2.186, 9.86, 10.999], [2.186, 5.317, 10.999], [2.186, 0.773, 10.999], [2.186, 18.174, 8.592], [2.186, 13.631, 8.592], [2.186, 9.087, 8.592], [2.186, 4.544, 8.592], [2.186, 0.0, 8.592], [0.0, 16.676, 8.592], [0.0, 12.132, 8.592], [0.0, 7.589, 8.592], [0.0, 3.045, 8.592], [0.0, 21.219, 8.592], [2.186, 20.446, 6.98], [2.186, 15.902, 6.98], [2.186, 11.359, 6.98], [2.186, 6.815, 6.98], [2.186, 2.272, 6.98], [0.0, 18.948, 6.98], [0.0, 14.404, 6.98], [0.0, 9.86, 6.98], [0.0, 5.317, 6.98], [0.0, 0.773, 6.98]]}}], "notes_on_the_results": {"notes": ["in the first cell, the contact's top atoms have rearranged, by up to 0.31 Å over the learned potential's relaxation and DFT's, while the slab's underside was held flat, so the barriers include any change that this makes in the contact", "in the second cell, the contact's top atoms have rearranged, by up to 0.33 Å over the learned potential's relaxation and DFT's, while the slab's underside was held flat, so the barriers include any change that this makes in the contact", "in the slab's own method the sheet's conduction edge lies at −0.08 eV from the Fermi level, so with 0.1 eV of smearing electrons enter that band and hold the Fermi level there; the electron barrier uses HSE06's edge with its spin–orbit shift, which lies at −0.79 eV from that one", "a negative electron barrier means that there is none, and its size is overstated, by up to 0.79 eV, since in the slab's own method, which has no spin–orbit coupling, that band begins to fill so much later"]}, "run_times": ["starting structure from the learned potential PET-MAD, 2 runs (90 to 110 atoms): 66 to 77 s each on 16 vCPUs (AMD EPYC).", "r²SCAN+rVV10 relaxation in our DFT code (90 atoms): 2,055 s on 16 vCPUs (AMD EPYC).", "r²SCAN+rVV10 single point in our DFT code, 2 runs (90 to 110 atoms): 229 to 230 s each on 60 vCPUs (AMD EPYC).", "r²SCAN+rVV10 single points on the whole and its two parts in our DFT code (90 atoms): 1,128 s on 16 vCPUs (Intel Xeon).", "r²SCAN+rVV10 relaxation in our DFT code (110 atoms): 1,772 s on 60 vCPUs (Intel Xeon).", "r²SCAN+rVV10 single points on the whole and its two parts in our DFT code (110 atoms): 936 s on 60 vCPUs (Intel Xeon).", "single point in r²SCAN+rVV10, in our DFT code, 2 runs (60 to 80 atoms): 140 to 308 s each on 16 vCPUs (Intel Xeon).", "HSE06 run on the free sheet of Bi₂Te₃ for its spin–orbit shifts, without the coupling, started from r²SCAN, in our DFT code (5 atoms): 61 s on 16 vCPUs (Intel Xeon).", "HSE06 run on the free sheet of Bi₂Te₃ for its spin–orbit shifts, with the coupling, started from r²SCAN, in our DFT code (5 atoms): 1,877 s on 16 vCPUs (Intel Xeon)."]}